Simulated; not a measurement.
{"material": "amorphous In₈₃Si₉Al₈ oxide", "family": "amorphous oxide semiconductors", "design": {"base": "In", "second": "Si", "second_percent": 9, "third": "Al", "third_percent": 8, "fourth": null, "fourth_percent": 0}, "nominal_atomic_percent": {"Al": 3.14, "In": 32.61, "O": 60.71, "Si": 3.54}, "method": "One cell of this glass, which learned potentials quenched from the melt and DFT then relaxed. One cell's values scatter about the glass's. Springs kept the hot anions from pairing. So fast a quench leaves more disorder than a real glass has, and the composition may really crystallise or unmix. VASP then calculated the cells in r²SCAN+rVV10 at one k-point, without spin. A cell counts as relaxed if no force is over 0.15 eV/Å. A learned potential proposes how the ions follow a strain or a field, and directions in which it slides are pinned. That can leave one cell's modulus a fifth too high. The moduli are Voigt's averages, an upper bound. Neighbours are counted within 1.32 times the cation's usual distance to its three nearest anions, and their means are over the cations. The mean bond length averages each kind of bond's median. The formation energy is from the elements' crystals and molecules, whose runs had their own cutoff and k-meshes, with no correction. The electrons' responses are plain r²SCAN's. ε∞ is from our DFT code, by perturbation theory on a 3×3×3 mesh, with the cells as VASP had relaxed them. The ions' part of κ is VASP's, with Born charges from a finite field at one k-point. The spectrum is VASP's, of independent electrons on a 3×3×3 mesh, with the empty bands raised by HSE06's shift. Tauc's line is fitted where α is 30,000 to 200,000 per cm, and no gap is given where it ends well below the cells' lowest transitions. The index is at 633 nm, from our DFT code's ε∞, with that spectrum's dispersion.", "check_against_measurements": {"summary": "Against measurements on dense films and bulk glasses of oxides and oxynitrides, this method's mean error, and its root-mean-square error in a change, were: density 1% low and 5% (45 cases); Young's modulus 18% low and 21% (29 cases); index 1% high and 3% (34 cases); dielectric constant κ 3% low and 37% (76 cases); Tauc gap 13% low and 23% (31 cases, and 1 with no value). Over amorphous materials of all sorts, they were 1% high and 2% for 50 bond lengths, and 1% high and 13% for 53 coordination numbers. No formation energy or thermal conductivity was compared. Those cases had ε∞ from VASP's finite field at one k-point, so the index and κ with our DFT code's ε∞ haven't been compared with measurements.", "properties": {"density": {"bar": "met", "least_change_taken_as_resolved": "12%"}, "Young's modulus": {"bar": "missed, with an error in a change of 21% (23% among films), against a bar of 11% and 64% for predicting no change", "least_change_taken_as_resolved": "26%"}, "refractive index": {"bar": "missed, with an error in a change of 4.1% among films, against a bar of 3.5% and 19% for predicting no change", "least_change_taken_as_resolved": "7%"}, "dielectric constant κ": {"bar": "missed, with an error in a change of 37% (45% among films), against a bar of 15% and 90% for predicting no change", "least_change_taken_as_resolved": "57%"}, "mean bond length": {"bar": "missed, with an error in a change of 2.7% among films, against a bar of 2% and 22% for predicting no change", "least_change_taken_as_resolved": "4%"}, "mean coordination number": {"bar": "missed, with an error in a change of 13% (15% among films), against a bar of 10% and 69% for predicting no change", "least_change_taken_as_resolved": "17%"}}}, "atoms_in_the_cell": {"Al": 3, "In": 33, "O": 62, "Si": 4}, "density_g_per_cm3": 6.08, "youngs_modulus_gpa": 101.951, "mean_coordination": 5.3, "mean_bond_length_angstrom": 2.083, "formation_energy_ev_per_atom": -2.016, "static_dielectric_constant": 13.26, "refractive_index": 2.046, "bulk_modulus_gpa": 103.044, "shear_modulus_gpa": 38.181, "electronic_dielectric_constant": 3.985, "hse06_gap_between_levels_at_gamma_ev": 2.372, "failures": [], "structure_from_the_learned_potential": {"cubic_cell_side_angstrom": 11.103, "positions_angstrom": {"Al": [[10.558, 9.216, 7.791], [8.579, 9.073, 10.304], [1.259, 7.812, 2.218]], "In": [[1.832, 0.649, 7.585], [4.863, 2.065, 7.651], [1.755, 3.728, 6.263], [7.796, 3.977, 6.894], [10.56, 1.487, 5.57], [1.363, 9.347, 4.789], [7.305, 1.267, 4.474], [3.13, 5.252, 8.986], [10.187, 10.689, 2.651], [3.623, 7.561, 11.03], [6.252, 3.904, 9.984], [0.605, 5.054, 0.317], [8.679, 9.432, 5.409], [3.224, 8.599, 7.925], [3.638, 4.56, 1.661], [6.941, 6.48, 4.538], [4.207, 8.2, 3.027], [10.434, 6.583, 6.081], [5.556, 1.978, 1.845], [8.123, 4.009, 1.722], [6.059, 7.142, 8.264], [6.445, 6.784, 0.827], [0.324, 2.312, 1.424], [8.136, 0.911, 7.954], [9.039, 6.251, 8.917], [10.826, 3.412, 8.899], [2.771, 11.073, 1.781], [3.382, 0.869, 4.736], [1.103, 9.227, 10.262], [0.319, 4.784, 3.598], [9.384, 7.369, 2.436], [7.099, 9.892, 1.722], [3.238, 6.477, 5.481]], "O": [[1.21, 5.622, 5.444], [6.925, 2.675, 8.327], [6.779, 10.421, 5.483], [9.686, 4.769, 7.243], [2.635, 5.486, 11.009], [4.163, 10.772, 6.239], [3.64, 1.586, 2.838], [1.458, 4.428, 8.159], [7.264, 2.813, 3.093], [5.409, 2.272, 5.358], [4.46, 0.403, 0.411], [2.475, 8.28, 6.085], [9.338, 0.301, 4.396], [10.119, 4.997, 10.09], [0.874, 0.654, 2.454], [4.43, 6.494, 1.676], [0.777, 3.017, 10.692], [7.591, 6.162, 2.59], [5.495, 8.706, 1.432], [9.632, 0.942, 1.13], [3.944, 9.537, 9.734], [8.573, 9.222, 3.164], [3.772, 4.435, 5.579], [2.037, 11.047, 10.821], [8.172, 7.42, 5.86], [10.22, 9.363, 9.778], [4.02, 6.574, 7.599], [10.702, 8.828, 5.86], [8.277, 8.205, 0.732], [3.12, 9.978, 3.55], [3.506, 0.925, 8.91], [2.195, 8.711, 1.03], [1.151, 9.876, 8.143], [6.134, 0.264, 7.813], [5.267, 6.69, 10.146], [9.272, 1.531, 9.613], [9.966, 6.17, 4.072], [7.815, 8.003, 9.174], [5.42, 8.83, 7.29], [0.177, 8.956, 3.002], [10.173, 3.953, 1.957], [2.991, 2.057, 6.526], [6.453, 4.644, 5.411], [10.455, 7.44, 7.972], [1.312, 0.239, 5.453], [2.152, 7.591, 9.477], [4.907, 4.048, 3.272], [4.578, 3.816, 8.732], [2.323, 7.24, 3.461], [7.884, 10.678, 10.864], [8.478, 2.07, 6.142], [7.46, 5.097, 0.094], [9.24, 10.366, 7.321], [0.486, 3.037, 4.726], [0.079, 6.771, 1.444], [5.051, 7.255, 4.63], [0.182, 1.942, 7.486], [6.365, 0.307, 2.822], [1.642, 4.124, 2.112], [4.986, 3.461, 0.549], [7.433, 2.22, 0.317], [7.174, 5.406, 8.334]], "Si": [[3.607, 11.064, 10.21], [5.647, 10.297, 6.668], [8.552, 1.116, 11.009], [5.106, 3.829, 4.835]]}}, "structure_relaxed_by_dft": {"cubic_cell_side_angstrom": 11.075, "positions_angstrom": {"Al": [[10.525, 9.193, 7.786], [8.559, 9.066, 10.255], [1.253, 7.776, 2.196]], "In": [[1.855, 0.633, 7.559], [4.842, 2.103, 7.641], [1.724, 3.709, 6.263], [7.79, 3.963, 6.865], [10.521, 1.461, 5.575], [1.328, 9.33, 4.781], [7.296, 1.262, 4.461], [3.081, 5.293, 8.972], [10.132, 10.642, 2.644], [3.658, 7.576, 10.999], [6.215, 3.962, 9.935], [0.603, 5.018, 0.342], [8.623, 9.399, 5.411], [3.224, 8.581, 7.876], [3.631, 4.573, 1.65], [6.935, 6.462, 4.514], [4.193, 8.168, 3.005], [10.399, 6.563, 6.09], [5.543, 2.023, 1.86], [8.125, 4.004, 1.691], [6.068, 7.118, 8.193], [6.459, 6.782, 0.797], [0.376, 2.288, 1.488], [8.09, 0.914, 7.961], [9.033, 6.204, 8.915], [10.816, 3.324, 8.94], [2.778, 11.018, 1.777], [3.354, 0.867, 4.719], [1.123, 9.204, 10.228], [0.305, 4.777, 3.61], [9.354, 7.364, 2.432], [7.047, 9.9, 1.676], [3.226, 6.446, 5.449]], "O": [[1.193, 5.609, 5.453], [6.901, 2.683, 8.319], [6.737, 10.413, 5.476], [9.669, 4.763, 7.218], [2.617, 5.506, 11.012], [4.104, 10.736, 6.246], [3.612, 1.576, 2.82], [1.441, 4.378, 8.174], [7.302, 2.822, 3.104], [5.403, 2.249, 5.337], [4.486, 0.402, 0.416], [2.459, 8.251, 6.041], [9.306, 0.27, 4.401], [10.103, 4.94, 10.079], [0.873, 0.59, 2.476], [4.475, 6.477, 1.668], [0.818, 2.976, 10.717], [7.573, 6.149, 2.566], [5.445, 8.712, 1.376], [9.626, 0.935, 1.129], [3.933, 9.524, 9.699], [8.497, 9.192, 3.161], [3.75, 4.407, 5.516], [2.045, 11.028, 10.8], [8.103, 7.397, 5.902], [10.21, 9.351, 9.762], [4.015, 6.554, 7.546], [10.645, 8.807, 5.86], [8.25, 8.221, 0.72], [3.109, 9.93, 3.55], [3.501, 0.95, 8.894], [2.202, 8.696, 1.032], [1.155, 9.842, 8.118], [6.089, 0.28, 7.809], [5.275, 6.666, 10.088], [9.279, 1.568, 9.585], [9.919, 6.167, 4.074], [7.806, 7.973, 9.14], [5.401, 8.819, 7.284], [0.158, 8.904, 2.995], [10.171, 3.942, 1.952], [2.989, 2.062, 6.501], [6.435, 4.63, 5.389], [10.445, 7.418, 7.985], [1.297, 0.239, 5.447], [2.172, 7.562, 9.439], [4.921, 3.982, 3.227], [4.529, 3.844, 8.711], [2.323, 7.146, 3.407], [7.869, 10.682, 10.788], [8.457, 2.05, 6.141], [7.484, 5.109, 0.064], [9.186, 10.333, 7.336], [0.452, 3.017, 4.714], [0.056, 6.766, 1.409], [5.045, 7.24, 4.611], [0.194, 1.912, 7.478], [6.348, 0.331, 2.802], [1.657, 4.112, 2.153], [4.974, 3.475, 0.523], [7.434, 2.237, 0.324], [7.159, 5.382, 8.305]], "Si": [[3.619, 11.056, 10.189], [5.606, 10.289, 6.662], [8.55, 1.138, 10.981], [5.101, 3.804, 4.805]]}}, "run_times": ["r²SCAN response to a field in our DFT code, 4 runs (99 to 102 atoms): 26 to 33 s each on one H100."]}